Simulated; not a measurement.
{"formula": "KGaH4", "space_group": "Pnma", "property": "phonon spectrum", "method": {"name": "harmonic phonons by finite displacements in r²SCAN", "program": "Our DFT code for the forces and phonopy 4.13 for the interpolation, with our own scripts for the force constants and sums", "known_error": "In our tests of r²SCAN on insulators without moments, the highest optical frequency at Γ, without any longitudinal shift, was typically 1.3% from the measured one (91 crystals) and the entropy at 298 K 1.2% (62), with nine in ten within about 6 and 4%, but one soft polar mode was 30% too low."}, "notes": ["The force constants are from frozen waves at 8 distinct wavevectors, on a superlattice that is at least 11 Å across.", "The LO–TO splitting is from Born charges and ε∞ found by perturbation theory in our DFT code with r²SCAN.", "The optical frequencies at Γ are without the shift of the longitudinal modes.", "The sums over the modes are given whether or not the crystal survives to each temperature, and leave out anharmonicity and thermal expansion.", "An instability between the calculated wavevectors could be missed, as could a weak one to a uniform strain.", "The Debye temperature is that of a Debye spectrum with the same mean frequency, and can lie far from the usual one, which rests on the sound waves.", "The dispersion's lines are in the reciprocal axes of the conventional cell, and run from Γ up to the wave that doubles the primitive cell. A point with * is interpolated, which is least sure for the lowest branches, and can make a real mode imaginary. At ζ = 0 the longitudinal modes have their shift for that direction.", "Wavevectors q are in the reciprocal axes of the conventional cell.", "The remaining notes are on the crystal's structure and ground state.", "The gap in r²SCAN is typically 20 to 30% too narrow, by our tests."], "values": {"has_imaginary_modes": false, "highest_frequency_cm-1": 1904, "optical_frequencies_at_gamma_cm-1": [50, 56, 58, 64, 66, 68, 69, 83, 86, 86, 87, 91, 93, 102, 103, 109, 109, 113, 117, 118, 135, 273, 273, 277, 278, 284, 286, 331, 335, 340, 341, 344, 367, 694, 698, 715, 733, 735, 741, 757, 764, 768, 779, 815, 832, 840, 842, 843, 846, 846, 846, 848, 849, 1770, 1770, 1785, 1786, 1788, 1803, 1804, 1828, 1840, 1841, 1846, 1858, 1868, 1875, 1885, 1900], "highest_longitudinal_frequency_at_gamma_cm-1": 1904, "frequencies_at_zone_boundary_cm-1": {"q = (0, 0, 1/2)": [32, 32, 38, 38, 68, 68, 69, 69, 76, 76, 81, 81, 86, 86, 96, 96, 103, 103, 108, 108, 113, 113, 129, 129, 273, 273, 277, 277, 290, 290, 315, 315, 338, 338, 366, 366, 699, 699, 735, 735, 746, 746, 769, 769, 782, 782, 826, 826, 842, 842, 844, 844, 846, 846, 850, 850, 1773, 1773, 1783, 1783, 1803, 1803, 1828, 1828, 1840, 1840, 1855, 1855, 1870, 1870, 1895, 1895], "q = (1/2, 0, 0)": [35, 35, 38, 38, 57, 57, 63, 63, 68, 68, 71, 71, 84, 84, 98, 98, 101, 101, 112, 112, 117, 117, 138, 138, 275, 275, 278, 278, 311, 311, 313, 313, 337, 337, 352, 352, 696, 696, 723, 723, 737, 737, 763, 763, 798, 798, 836, 836, 844, 844, 844, 844, 848, 848, 849, 849, 1770, 1770, 1786, 1786, 1793, 1793, 1820, 1820, 1842, 1842, 1859, 1859, 1876, 1876, 1901, 1901], "q = (1/2, 0, 1/2)": [42, 42, 54, 54, 57, 57, 59, 59, 78, 78, 81, 81, 91, 91, 95, 95, 98, 98, 102, 102, 122, 122, 127, 127, 273, 273, 293, 293, 302, 302, 312, 312, 315, 315, 365, 365, 699, 699, 735, 735, 746, 746, 752, 752, 808, 808, 820, 820, 842, 842, 844, 844, 846, 846, 850, 850, 1773, 1773, 1783, 1783, 1808, 1808, 1812, 1812, 1844, 1844, 1856, 1856, 1876, 1876, 1893, 1893], "q = (0, 1/2, 0)": [42, 42, 53, 53, 62, 62, 64, 64, 72, 72, 74, 74, 80, 80, 96, 96, 107, 107, 111, 111, 113, 113, 121, 121, 274, 274, 288, 288, 329, 329, 336, 336, 336, 336, 349, 349, 720, 720, 739, 739, 753, 753, 768, 768, 780, 780, 816, 816, 836, 836, 839, 839, 844, 844, 853, 853, 1788, 1788, 1793, 1793, 1805, 1805, 1817, 1817, 1839, 1839, 1853, 1853, 1871, 1871, 1888, 1888], "q = (1/2, 1/2, 0)": [48, 48, 48, 48, 58, 58, 58, 58, 75, 75, 75, 75, 96, 96, 96, 96, 105, 105, 105, 105, 115, 115, 115, 115, 290, 290, 290, 290, 331, 331, 331, 331, 336, 336, 336, 336, 726, 726, 726, 726, 761, 761, 761, 761, 802, 802, 802, 802, 836, 836, 836, 836, 850, 850, 850, 850, 1792, 1792, 1792, 1792, 1805, 1805, 1805, 1805, 1850, 1850, 1850, 1850, 1880, 1880, 1880, 1880], "q = (0, 1/2, 1/2)": [53, 53, 54, 54, 62, 62, 69, 69, 76, 76, 79, 79, 86, 86, 89, 89, 100, 100, 108, 108, 114, 114, 129, 129, 252, 252, 309, 309, 313, 313, 337, 337, 337, 337, 354, 354, 711, 711, 723, 723, 756, 756, 775, 775, 788, 788, 816, 816, 835, 835, 837, 837, 845, 845, 853, 853, 1782, 1782, 1793, 1793, 1798, 1798, 1823, 1823, 1843, 1843, 1851, 1851, 1871, 1871, 1889, 1889], "q = (1/2, 1/2, 1/2)": [59, 59, 59, 59, 69, 69, 69, 69, 75, 75, 75, 75, 88, 88, 88, 88, 103, 103, 103, 103, 115, 115, 115, 115, 286, 286, 286, 286, 329, 329, 329, 329, 341, 341, 341, 341, 716, 716, 716, 716, 771, 771, 771, 771, 800, 800, 800, 800, 835, 835, 835, 835, 850, 850, 850, 850, 1785, 1785, 1785, 1785, 1813, 1813, 1813, 1813, 1848, 1848, 1848, 1848, 1881, 1881, 1881, 1881]}, "dispersion_cm-1": {"(ζ, 0, 0)": {"ζ = 0": [0, 0, 0, 50, 56, 58, 64, 66, 68, 69, 83, 86, 86, 87, 91, 102, 103, 104, 109, 109, 113, 117, 135, 137, 273, 273, 277, 278, 284, 286, 331, 335, 340, 341, 344, 367, 694, 698, 715, 733, 735, 741, 757, 768, 779, 815, 832, 840, 840, 843, 846, 846, 846, 848, 849, 851, 1770, 1770, 1785, 1786, 1788, 1803, 1806, 1828, 1840, 1846, 1858, 1859, 1868, 1885, 1900, 1901], "ζ = 1/4*": [18, 20, 30, 51, 53, 58, 58, 67, 67, 72, 79, 81, 84, 85, 93, 98, 101, 107, 110, 112, 113, 118, 136, 137, 273, 275, 276, 283, 288, 294, 332, 333, 333, 341, 342, 363, 695, 698, 717, 731, 734, 740, 759, 767, 785, 810, 834, 838, 842, 843, 844, 846, 847, 849, 849, 850, 1770, 1770, 1785, 1786, 1789, 1798, 1812, 1826, 1840, 1845, 1858, 1859, 1870, 1882, 1900, 1901], "ζ = 1/2": [35, 35, 38, 38, 57, 57, 63, 63, 68, 68, 71, 71, 84, 84, 98, 98, 101, 101, 112, 112, 117, 117, 138, 138, 275, 275, 278, 278, 311, 311, 313, 313, 337, 337, 352, 352, 696, 696, 723, 723, 737, 737, 763, 763, 798, 798, 836, 836, 844, 844, 844, 844, 848, 848, 849, 849, 1770, 1770, 1786, 1786, 1793, 1793, 1820, 1820, 1842, 1842, 1859, 1859, 1876, 1876, 1901, 1901]}, "(0, ζ, 0)": {"ζ = 0": [0, 0, 0, 50, 56, 58, 64, 66, 68, 69, 83, 86, 87, 91, 93, 102, 103, 109, 109, 113, 117, 118, 127, 135, 273, 273, 277, 278, 284, 286, 331, 335, 340, 341, 344, 367, 698, 715, 733, 735, 741, 757, 764, 768, 779, 787, 815, 832, 840, 842, 843, 846, 846, 846, 848, 849, 1770, 1785, 1786, 1788, 1803, 1804, 1820, 1828, 1840, 1841, 1846, 1858, 1868, 1875, 1885, 1900], "ζ = 1/4*": [24, 34, 45, 54, 55, 58, 63, 64, 64, 70, 75, 81, 84, 96, 97, 98, 104, 105, 107, 114, 116, 116, 125, 127, 274, 278, 278, 286, 301, 306, 321, 334, 344, 348, 350, 359, 709, 718, 733, 739, 751, 756, 764, 766, 772, 791, 814, 827, 834, 839, 840, 842, 845, 845, 852, 853, 1778, 1787, 1790, 1790, 1800, 1810, 1820, 1821, 1839, 1841, 1848, 1857, 1869, 1874, 1885, 1896], "ζ = 1/2": [42, 42, 53, 53, 62, 62, 64, 64, 72, 72, 74, 74, 80, 80, 96, 96, 107, 107, 111, 111, 113, 113, 121, 121, 274, 274, 288, 288, 329, 329, 336, 336, 336, 336, 349, 349, 720, 720, 739, 739, 753, 753, 768, 768, 780, 780, 816, 816, 836, 836, 839, 839, 844, 844, 853, 853, 1788, 1788, 1793, 1793, 1805, 1805, 1817, 1817, 1839, 1839, 1853, 1853, 1871, 1871, 1888, 1888]}, "(0, 0, ζ)": {"ζ = 0": [0, 0, 0, 50, 56, 58, 64, 66, 68, 69, 83, 86, 86, 88, 91, 93, 102, 109, 109, 112, 117, 118, 133, 135, 273, 273, 277, 278, 284, 286, 331, 335, 340, 341, 344, 367, 694, 698, 733, 735, 741, 757, 764, 768, 779, 791, 815, 839, 840, 842, 843, 846, 846, 848, 849, 850, 1770, 1770, 1785, 1786, 1803, 1804, 1828, 1828, 1840, 1841, 1846, 1862, 1868, 1875, 1885, 1904], "ζ = 1/4*": [17, 22, 39, 46, 49, 64, 69, 70, 71, 72, 82, 82, 86, 88, 94, 97, 98, 107, 108, 112, 114, 118, 129, 133, 271, 272, 277, 282, 284, 290, 315, 332, 339, 340, 351, 371, 696, 699, 733, 739, 739, 753, 764, 774, 776, 789, 819, 834, 842, 842, 843, 844, 847, 848, 849, 850, 1771, 1772, 1784, 1785, 1803, 1804, 1828, 1828, 1840, 1840, 1849, 1860, 1868, 1873, 1888, 1901], "ζ = 1/2": [32, 32, 38, 38, 68, 68, 69, 69, 76, 76, 81, 81, 86, 86, 96, 96, 103, 103, 108, 108, 113, 113, 129, 129, 273, 273, 277, 277, 290, 290, 315, 315, 338, 338, 366, 366, 699, 699, 735, 735, 746, 746, 769, 769, 782, 782, 826, 826, 842, 842, 844, 844, 846, 846, 850, 850, 1773, 1773, 1783, 1783, 1803, 1803, 1828, 1828, 1840, 1840, 1855, 1855, 1870, 1870, 1895, 1895]}}, "density_of_states": {"bin_width_cm-1": 100, "percent_of_modes": [23, 11, 6, 11, 0, 0, 1, 13, 15, 0, 0, 0, 0, 0, 0, 0, 0, 6, 16, 0]}, "mean_frequency_cm-1": 708, "mean_frequency_by_element_cm-1": {"K": 96, "Ga": 121, "H": 1008}, "debye_temperature_of_the_mean_frequency_K": 1358, "widest_gap_cm-1": 916, "branch_groups": [{"branches": 24, "range_cm-1": [0, 138], "kinetic_energy_percent": {"K": 49, "Ga": 47}}, {"branches": 12, "range_cm-1": [252, 371], "kinetic_energy_percent": {"H": 97}}, {"branches": 20, "range_cm-1": [694, 854], "kinetic_energy_percent": {"H": 98}}, {"branches": 8, "range_cm-1": [1770, 1828], "kinetic_energy_percent": {"H": 99}}, {"branches": 4, "range_cm-1": [1839, 1862], "kinetic_energy_percent": {"H": 99}}, {"branches": 4, "range_cm-1": [1868, 1904], "kinetic_energy_percent": {"H": 99}}], "zero_point_energy_meV_per_atom": 131.6, "vibrational_free_energy_meV_per_atom": {"50 K": 131, "100 K": 128, "200 K": 116, "298 K": 98, "600 K": 16, "1000 K": -137}, "vibrational_entropy_J_per_K_mol_atoms": {"50 K": 3.4, "100 K": 8.1, "200 K": 14.9, "298 K": 20.0, "600 K": 31.5, "1000 K": 41.9}, "isochoric_heat_capacity_J_per_K_mol_atoms": {"50 K": 5.3, "100 K": 8.3, "200 K": 11.6, "298 K": 14.0, "600 K": 18.8, "1000 K": 21.8}, "isochoric_specific_heat_at_298_K_J_per_g_K": 0.745, "mean_on_site_force_constant_N_per_m": {"K": 25, "Ga": 281, "H": 83}, "rms_displacement_along_one_axis_at_298_K_Å": {"K": 0.187, "Ga": 0.169, "H": 0.255}, "rms_displacement_along_one_axis_at_0_K_Å": {"K": 0.073, "Ga": 0.059, "H": 0.17}, "rms_displacement_by_axis_at_298_K_Å": {"K": {"a": 0.173, "b": 0.203, "c": 0.184}, "Ga": {"a": 0.169, "b": 0.172, "c": 0.165}, "H": {"a": 0.251, "b": 0.26, "c": 0.255}}}, "structure": {"cell": {"a": 8.944, "b": 5.511, "c": 7.213}, "sites": [["K", "4c", 0.1793, 0.25, 0.1651], ["Ga", "4c", 0.0668, 0.25, 0.6905], ["H", "4c", 0.1998, 0.25, 0.546], ["H", "4c", 0.4078, 0.25, 0.904], ["H", "8d", 0.0835, 0.0175, 0.8198]], "relaxed_in": "r²SCAN", "starting_structure": "a measured one, of the deuterated compound, from the Crystallography Open Database"}, "ground_state": {"method": "r²SCAN", "program": "our DFT code", "energy_above_hull_meV_per_atom": 0, "magnetic_order": "none"}, "notes_on_the_results": {"notes": ["The zone's boundary is listed only where a wave doubles the cell. The softest mode there has 61% of its kinetic energy on Ga and 35% on K, and moves the atoms mostly along b. H moves furthest.", "The remaining notes are on the crystal's structure and ground state.", "An estimate puts this formula's other structure higher. It rests on a stored DFT result in ABINIT's r²SCAN, shifted by a fit to the scale of our DFT code's r²SCAN. Only the shift depends on a structure that a learned potential relaxed."]}, "run_times": {"this_property": ["Our DFT code, r²SCAN single point, 23 runs (24 atoms, 32 k-points): 16 to 20 s each on 4 vCPUs (AMD EPYC), summing to 7.0 min.", "Our DFT code, r²SCAN single point, 71 runs (48 atoms, 16 k-points): 8 to 17 s each on 16 vCPUs (AMD EPYC), summing to 15 min.", "Our DFT code, r²SCAN DFPT permittivity and Born charges with their ground state (24 atoms, 36 k-points, further k-points of its own for the field's response): 9 s on 16 vCPUs (AMD EPYC).", "phonopy, phonon spectrum and thermal properties from given force constants (24 atoms): 10 s on 4 vCPUs (Intel Xeon).", "phonopy, phonon density of states from given force constants (24 atoms): 2 s on 4 vCPUs (Intel Xeon).", "phonopy, phonon dispersion from given force constants (24 atoms): 4 s on 4 vCPUs (Intel Xeon).", "Together these used 4.5 vCPU-hours."]}}